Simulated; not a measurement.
{"formula": "BaNiSn3", "space_group": "I4mm", "property": "phonon-limited electrical resistivity", "method": {"name": "Harmonic phonons and their coupling to the electrons by linear response in PBEsol, with spin–orbit coupling, and then the Boltzmann equation, whose result our own script scales to the converged plasma energy", "program": "dft", "known_error": "In our tests on 16 heavy metals it gave 0.6 to 1.3 times the measured resistivities, and typically 0.85 times."}, "notes": ["The mesh of phonons stands for a supercell 14 Å wide. The electrons' smearing of 0.4 eV, with which the phonons were calculated, can hide a weak charge-density wave. For the sums over the Fermi surface, the phonons and their coupling were interpolated onto a much denser mesh.", "The resistivity that is given without an axis is the inverse of the conductivity's mean over directions, the mean free path is a mean too, and the plasma energy a root mean square.", "In our tests on 19 superconductors, which were without spin–orbit coupling, λ in PBEsol missed the value inferred from experiment by a factor of 1.4 on average.", "It's in PBEsol since we don't run r²SCAN's linear response with spin–orbit coupling."], "caution": "Some of these results are doubtful; see the notes after them.", "structure": {"cell": {"a": 4.833, "c": 10.971}, "sites": [["Ba", "2a", 0, 0, 0], ["Ni", "2a", 0, 0, 0.3417], ["Sn", "2a", 0, 0, 0.5739], ["Sn", "4b", 0, 0.5, 0.2512]], "relaxed_in": "r²SCAN", "starting_structure": "a calculated one from the Materials Project"}, "values": {"resistivity_300K_microohm_cm": 20, "resistivity_by_axis_300K_microohm_cm": {"a": 18, "c": 25}, "resistivity_rise_300K_percent_per_K": 0.35, "resistivity_77K_microohm_cm": 3.9, "resistivity_of_8nm_wire_along_best_of_three_axes_300K_microohm_cm": 40, "current_weighted_mean_free_path_300K_nm": 11, "drude_lifetime_300K_fs": 15, "electronic_thermal_conductivity_by_wiedemann_franz_300K_W_per_m_K": 36, "plasma_energy_eV": 4.0, "plasma_energy_by_axis_eV": {"a": 4.2, "c": 3.5}, "root_mean_square_fermi_speed_1e6_m_per_s": 0.65, "states_of_both_spins_at_fermi_level_per_eV_per_atom": 0.36, "electron_phonon_coupling_lambda": 0.27, "transport_electron_phonon_coupling": 0.27, "phonon_energy_below_which_half_of_the_transport_coupling_lies_meV": 12, "phonon_energy_below_which_half_of_the_resistivity_at_77K_lies_meV": 11}, "ground_state": {"method": "r²SCAN", "program": "dft", "energy_above_hull_meV_per_atom": 10, "magnetic_order": "none"}, "notes_on_the_results": {"notes": ["The values aren't for the structure given, but for the one to which it relaxes again in PBEsol without spin–orbit coupling, where its volume is 3.2% smaller.", "In μΩ cm, the resistivity is 1207 times the transport coupling, λ_tr, over the square of the plasma energy in eV, times 0.98 for how fully 300 K excites the phonons, and times 1.01 for the rest: the current favours the states that scatter least, and the bands change within kT of the Fermi level. The rise with temperature and the value at 77 K are by Ziman's formula, which at 77 K lay 10 to 80% above the full Boltzmann equation in our tests.", "The wire is a square one along a, the best of three directions at right angles, whose walls scatter every electron diffusely. Wires in other directions may differ: in our two tests on cubic metals, they gave up to 7% more in NiAl, and about twice as much in ReO₃.", "The mean free path isn't scaled to the converged plasma energy, and its convergence with the mesh for the Fermi surface wasn't checked. With an eighth of the points on the mesh for the Fermi surface, the resistivity comes out within 1%, and the wire's differs by 1%. The full mesh's density of states is within 3% of the converged one. The phonons' own mesh wasn't refined. At q = (0.5, 0, 0.5) in the reciprocal axes of the cell that is given, where a distortion would double the primitive cell, the phonons are merely interpolated, so an instability there could be missed."]}, "run_times": {"this_property": ["PBEsol single point, 2 runs (5 atoms): 7 s (75 k-points) and 18 s (864 k-points) on 4 vCPUs (Intel Xeon).", "PBEsol relaxation (5 atoms, 288 k-points, 6 steps): 17 s on 4 vCPUs (Intel Xeon).", "PBEsol+SOC DFPT electron–phonon coupling with its ground state, Boltzmann resistivity and Eliashberg equations (5 atoms, 128 k-points, 16-point q-mesh, 3,456-point fine k- and q-mesh): 3.3 h on 60 vCPUs (Intel Xeon).", "Together these used 197 vCPU-hours."]}}